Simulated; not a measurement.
{"formula": "SrCaF4", "space_group": "R-3m", "property": "dielectric response", "method": {"name": "r²SCAN perturbation theory, at 0 K", "program": "dft", "known_error": "In our tests against measurements, in r²SCAN, electronic permittivities of main-group and closed-shell compounds were typically 4% too high (65 crystals), and static ones under 20 were 4% off (85, mostly measured at room temperature)."}, "notes": ["The indices and the reflectance, at normal incidence, hold well below the gap and above the vibrations, and the polarisability is by Clausius and Mossotti's relation. A single permittivity is a mean over directions, and the single index and the reflectance follow from the mean electronic permittivity. The principal indices are listed lowest first, and the birefringence is their spread.", "Tensors have x along a and y in the plane of a and b, and a Born tensor is that of the atom at its site's listed position, with a row for each direction of the field. An element's sites are numbered in the structure's order.", "The listed frequencies are harmonic, at Γ and transverse, with each degenerate set given once. Stability away from Γ wasn't calculated.", "The remaining notes are on the crystal's structure and ground state.", "The gap of a halide in r²SCAN is typically 25 to 35% too narrow, by our tests."], "values": {"static_permittivity": 7.33, "electronic_permittivity": 2.18, "ionic_permittivity": 5.15, "refractive_index": 1.48, "principal_refractive_indices": [1.475, 1.475, 1.477], "birefringence": 0.002, "reflectance_below_the_gap": 0.037, "electronic_polarisability_Å3_per_formula_unit": 5.97, "static_permittivity_tensor": [[7.61, 0, 0], [0, 7.61, 0], [0, 0, 6.78]], "electronic_permittivity_tensor": [[2.18, 0, 0], [0, 2.18, 0], [0, 0, 2.18]], "born_charges_e": [{"site": "Sr", "mean": 2.4, "tensor": [[2.39, 0, 0], [0, 2.39, 0], [0, 0, 2.41]]}, {"site": "Ca", "mean": 2.35, "tensor": [[2.34, 0, 0], [0, 2.34, 0], [0, 0, 2.36]]}, {"site": "F1", "mean": -1.18, "tensor": [[-1.17, 0, 0], [0, -1.17, 0], [0, 0, -1.18]]}, {"site": "F2", "mean": -1.2, "tensor": [[-1.19, 0, 0], [0, -1.19, 0], [0, 0, -1.2]]}], "infrared_active_frequencies_cm-1": [118, 210, 216, 269, 271, 315], "permittivity_that_each_adds": [0.0, 0.73, 3.08, 0.68, 0.54, 0.12], "other_optical_frequencies_cm-1": [266, 304, 307, 329], "highest_polar_longitudinal_frequency_cm-1": 443}, "structure": {"cell": {"a": 3.979, "c": 19.408}, "sites": [["Sr", "3a", 0, 0, 0], ["Ca", "3b", 0, 0, 0.5], ["F", "6c", 0, 0, 0.1292], ["F", "6c", 0, 0, 0.3794]], "relaxed_in": "r²SCAN", "starting_structure": "a calculated one from the Alexandria database"}, "ground_state": {"method": "r²SCAN", "program": "dft", "energy_above_hull_meV_per_atom": 15, "magnetic_order": "none"}, "notes_on_the_results": {"notes": ["Of the 5.15 that the ions add to the mean permittivity, 3.08 comes from the vibration at 216 cm⁻¹ (kinetic energy 60% F and 36% Ca), 0.73 from that at 210 cm⁻¹ (48% Sr and 47% F) and 0.68 from that at 269 cm⁻¹ (65% F and 35% Ca). The polar vibrations' mean frequency, weighted by what each adds and taken over inverse squares, is 227 cm⁻¹.", "The lowest optical vibration's kinetic energy is 44% Ca, 36% Sr and 20% F, and the highest one's 100% F.", "The structure's symmetry forbids piezoelectricity."]}, "run_times": {"this_property": ["r²SCAN DFPT Γ-point phonons, permittivity and Born charges with their ground state (6 atoms, 108 k-points, further k-points of its own for the field's response): 30 s on 4 vCPUs (Intel Xeon)."]}}